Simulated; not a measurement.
{"formula": "Sr2CaPd", "space_group": "Cmcm", "property": "optical response and colour of a metal", "method": {"name": "r²SCAN", "program": "dft", "known_error": "In our tests on 21 metals, its reflectance near 633 nm missed the measured one by 4 percentage points in the median, but by 19 to 28 in copper, TiN and AuAl₂, and in an earlier test by 38 in VN."}, "notes": ["The spectrum is that of independent particles, without local fields or spin–orbit coupling. The free electrons' damping isn't calculated, but taken as 0.1 eV. The transitions between bands are smeared by 0.1 eV, and their lifetimes, which would smooth peaks and dips, are left out.", "A reflectance is a flat surface's at normal incidence, and the colour is that of its mirror reflection in daylight. They and ε are means over polarisations. The film is free-standing and has that mean ε, and the sunlight is AM1.5G. The sphere is far smaller than the wavelength, and a value for a range is a mean over photon energy.", "Local fields would change ε most for light polarised perpendicular to its layers.", "The lowest plasmon is taken as the first energy at which ε₁ rises through zero with an ε₂ under 2, or under 5 if that zero is sharp. The strongest peak of energy loss can lie far higher."], "values": {"unscreened_plasma_energy_of_free_electrons_eV": 2.29, "least_unscreened_plasma_energy_over_polarisations_eV": 1.81, "polarisation_of_plasmon_and_onset": "along b", "lowest_plasmon_eV": 5.65, "interband_onset_eV": null, "reflectance_percent": {"450 nm": 40, "550 nm": 62, "633 nm": 66, "650 nm": 67}, "permittivity_at_633_nm": {"ε1": -7.4, "ε2": 6.6}, "interband_ε2": {"0.5 eV": 82, "0.75 eV": 49, "1 eV": 29, "1.25 eV": 17, "1.5 eV": 13, "2 eV": 6.3, "3 eV": 4.3, "5 eV": 2.2}, "plasmonic_quality_−ε1/ε2_at_633_nm": 1.1, "colour_CIELAB": {"L*": 82, "a*": -4, "b*": 18, "C*": 19}, "sunlight_absorbed_by_an_opaque_piece_percent": 36, "daylight_through_a_10_nm_film_percent": 55, "width_of_hyperbolic_range_eV": 0.0, "absorption_of_a_small_sphere_in_water_um2_per_um3": {"400 to 700 nm": 50, "700 to 1350 nm": 6.9}, "mean_interband_ε2_from_800_to_2500_nm": 35}, "structure": {"cell": {"a": 4.171, "b": 13.822, "c": 10.277}, "sites": [["Sr", "8f", 0, 0.1434, 0.07], ["Ca", "4c", 0, 0.4065, 0.25], ["Pd", "4c", 0, 0.7604, 0.25]], "relaxed_in": "r²SCAN", "starting_structure": "a calculated one from the Alexandria database"}, "ground_state": {"method": "r²SCAN", "program": "dft", "energy_above_hull_meV_per_atom": 29, "magnetic_order": "none"}, "notes_on_the_results": {"notes": ["The free electrons' plasma energy is 2.29 eV (2.3 along a, 2.7 along b and 1.8 along c). The plasmon is given for light polarised along b, where the crystal conducts best. That polarisation's ε₁ first rises through zero at 5.12 eV, but with an ε₂ of 2.5 that is too damped to count as a plasmon. With such a loss a zero counts only if its width is under a fifth of its energy, and this one's width is more than that energy. The lowest zero that is sharp, or has little loss, is the plasmon at 5.65 eV. By axis, the lowest plasmons are: none under 8 eV along a, 5.65 eV (a zero at 5.12 eV is too damped) along b and 6.26 eV (a zero at 0.10 eV is too damped) along c.", "For light polarised along b, the ε₂ of the transitions between bands is already over 1 at 0.3 eV, the lowest energy that is looked at, so no onset is given. A clear window, in which it stays under 1 just above the plasmon, is looked for only where the plasmon lies under 5 eV.", "At 633 nm, depending on the polarisation, it reflects 60% along a, 68% along b and 69% along c, a contrast of 9 points.", "Between 0.5 and 5 eV, a small sphere of it in water absorbs with its most prominent peak at 2.59 eV, where its cross-section for each volume is 77 μm² per μm³ and ε is −3.3 + 3.1i for the polarisation that absorbs most. The sphere's plasmon needs ε₁ near −3.5 and a small ε₂.", "From 6.27 eV to 6.78 eV, ε₁ is negative for one polarisation and positive for another, and that is the widest of several such stretches. But to count as hyperbolic it has to be larger in size than ε₂ in both, and no such range is 0.05 eV wide. Within that stretch it comes nearest at 6.65 eV, where ε is −0.05 + 1.9i along a, −0.20 + 2.1i along b and 0.16 + 1.7i along c.", "The remaining notes are on the crystal's structure and ground state.", "Another structure of this formula, one from Alexandria in space group Pnma, lies 9 meV per atom below the crystal."]}, "run_times": {"this_property": ["r²SCAN single point with independent-particle optics (8 atoms, 288 k-points, 144-point k-mesh for the optics, 168 bands, k·p interpolation between the k-points): 2.2 min on 4 vCPUs (Intel Xeon)."]}}